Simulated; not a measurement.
{"formula": "Nd4B4O11F2", "space_group": "C2/c", "property": "effective masses", "method": {"name": "r²SCAN without spin–orbit coupling or phonons, as the bare bands' conductivity masses, averaged over each edge's carriers at 300 K", "program": "Our DFT code and BoltzTraP2 26.3.1"}, "notes": ["A carrier's mass is the harmonic mean over directions.", "The distance to the next band is the least at one k-point, among the states within 0.1 eV of the edge.", "Real 4f levels, which are left out, can lie within the gap, and then take the place of a band edge.", "Coordinates of k are in the reciprocal axes of the conventional cell.", "The remaining notes are on the crystal's structure and ground state.", "Nd is calculated as trivalent, with its 4f electrons held in the core, so their moment and levels are left out. Its PAW file is pslibrary's, regenerated with an added f projector that was set by agreement with VASP.", "The gap in r²SCAN is usually too narrow, but the 4f levels that are left out, above all Pr's and Tb's, can really lie inside a wide gap, and make the real one narrower still."], "caution": "Some of these results are doubtful; see the notes after them.", "values": {"electron_mass_mₑ": 3.0, "electron_masses_by_direction_mₑ": {"at 22° from the normal to the bc plane": 1.8, "along b": 4.6, "at 22° from c": 4.8}, "electron_density_of_states_mass_mₑ": 7.1, "effective_density_of_conduction_states_at_300_K_per_cm3": 4.8e+20, "conduction_bottom_at": "near k = (0.32, 0.27, −0.17)", "distance_to_the_next_conduction_band_eV": 0.01, "hole_mass_mₑ": 5.3, "hole_masses_by_direction_mₑ": {"at 2° from the normal to the bc plane": 2.7, "along b": 6.7, "at 2° from c": 19}, "hole_density_of_states_mass_mₑ": 7.5, "effective_density_of_valence_states_at_300_K_per_cm3": 5.2e+20, "valence_top_at": "near k = (1, 0.07, −0.08)", "distance_to_the_next_valence_band_eV": 0.0}, "structure": {"cell": {"a": 13.885, "b": 4.706, "c": 13.971, "beta": 91.07}, "sites": [["Nd", "8f", 0.0583, 0.0262, 0.3707], ["Nd", "8f", 0.2211, 0.0228, 0.1283], ["B", "8f", 0.0925, 0.4818, 0.215], ["B", "8f", 0.0944, 0.4503, 0.5271], ["O", "4e", 0, 0.358, 0.25], ["O", "8f", 0.0804, 0.164, 0.5371], ["O", "8f", 0.0876, 0.376, 0.1073], ["O", "8f", 0.0997, 0.2206, 0.7253], ["O", "8f", 0.1125, 0.444, 0.9383], ["O", "8f", 0.171, 0.3192, 0.2574], ["F", "8f", 0.23, 0.0217, 0.4244]], "relaxed_in": "r²SCAN", "starting_structure": "a calculated one from the Materials Project"}, "ground_state": {"method": "r²SCAN", "program": "our DFT code", "energy_above_hull_meV_per_atom": 0, "magnetic_order_without_4f_moments": "none"}, "notes_on_the_results": {"on_the_method": {"known_error": "We have no test on bands as narrow as its electrons' and holes', whose masses depend strongly on the functional, and whose real carriers often hop as small polarons."}}, "run_times": {"this_property": ["Our DFT code, r²SCAN single point with band energies, 7 runs (42 atoms, 24 k-points): from 10 s (bands at 2 k-points) to 98 s (bands at 320 k-points) on 16 vCPUs (AMD EPYC), summing to 6.5 min.", "BoltzTraP2, band interpolation and Boltzmann transport (42 atoms, 11 bands, 619 irreducible k-points): 19 s on 4 vCPUs (Intel Xeon).", "Together these used 1.8 vCPU-hours."]}}